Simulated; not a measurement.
{"formula": "TaVMo2", "space_group": "P4/mmm", "property": "plasma frequency and Fermi velocity", "method": {"name": "r²SCAN", "program": "The DFT code and BoltzTraP2 26.3.1", "known_error": "In our tests on 28 metals, its plasma frequencies missed the measured ones by 13% in the median and were mostly too high, most of all in the magnets Fe and FeSn, at 1.7 and 2.6 times the measured."}, "notes": ["BoltzTraP2 interpolated the bands from 288 irreducible k-points. The sums over the Fermi surface are at 300 K, without spin–orbit coupling. The plasma frequency is Drude's, unscreened. All electrons are taken to have one mean free path λ, which isn't calculated. Correlations that make electrons heavier are left out."], "values": {"plasma_frequency_eV": 7.74, "rms_fermi_velocity_1e5_m_per_s": 7.68, "resistivity_times_mean_free_path_1e-16_ohm_m2": 6.78, "lowest_plasma_frequency_eV": 7.68, "highest_plasma_frequency_eV": 7.88, "resistivity_times_mean_free_path_along_best_axis_1e-16_ohm_m2": 6.75, "resistivity_times_mean_free_path_along_worst_axis_1e-16_ohm_m2": 6.79}, "structure": {"cell": {"a": 3.143, "c": 6.278}, "sites": [["Ta", "1a", 0, 0, 0], ["V", "1b", 0, 0, 0.5], ["Mo", "2h", 0.5, 0.5, 0.2603]], "relaxed_in": "r²SCAN", "starting_structure": "a calculated one from the Alexandria database"}, "ground_state": {"method": "r²SCAN", "program": "dft", "energy_above_hull_meV_per_atom": 41, "magnetic_order": "none"}, "notes_on_the_results": {"notes": ["The plasma frequency is 7.68 eV in the ab plane and 7.88 along c, with a root mean square of 7.74. On their own k-mesh, these sums have 0.60 states per eV and atom at the Fermi level.", "The resistivity times λ is 6.79 × 10⁻¹⁶ Ω m² in the ab plane and 6.75 along c, with a harmonic mean of 6.78."]}, "run_times": {"this_property": ["r²SCAN single point with band energies, 3 runs (4 atoms, 810 k-points): from 7 s (bands at 126 k-points) to 10 s (bands at 320 k-points) on 4 vCPUs (AMD EPYC), summing to 26 s.", "BoltzTraP2, band interpolation and Boltzmann transport, 2 runs (4 atoms): 20 s (7 bands, 288 irreducible k-points) and 21 s (6 bands, 126 irreducible k-points) on 4 vCPUs (AMD EPYC).", "Together these used 4.5 vCPU-minutes."]}}